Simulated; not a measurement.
{"formula": "C6H18Cl2N18NiO4", "space_group": "P3", "property": "Bader charges", "method": {"name": "r²SCAN+rVV10, with Bader's analysis of the density", "program": "our DFT code", "known_error": "In our tests on over 100 crystals, our DFT code's and VASP's mean charges of an element differed by 0.01 e in the median, and by about 0.3 e at most, in perchlorates, where our DFT code's match a calculation with all the electrons."}, "notes": ["Sites are numbered by element in the order of the structure's list, and are given only where an element's atoms differ by 0.05 e or more.", "A Bader charge is not an oxidation state: in a salt it's usually smaller, and in an alloy it also counts how the atoms share the space.", "Our own script averages the atoms' charges, and gives any maximum of the density on a bond between two like atoms of a non-metal or metalloid to those atoms.", "The remaining notes are on the crystal's structure and ground state.", "Without a U, the gap in r²SCAN+rVV10 of a compound with moments on an open d shell can be several times too narrow.", "r²SCAN+rVV10 can choose the wrong magnetic order, or give one to a crystal that really has none."], "caution": "The crystal's structure or ground state is in some doubt; see the notes after the results.", "values": {"mean_charges_e": {"Ni": 1.22, "C": 1.35, "O": -1.06, "N": -0.83, "H": 0.4, "Cl": 1.28}, "charges_of_unlike_sites_e": {"C1": 1.05, "C2": 1.65, "N1": -0.84, "N2": -0.8, "N3": -0.75, "N4": -0.89, "N5": -0.97, "N6": -0.7, "H1": 0.43, "H2": 0.19, "H3": 0.44, "H4": 0.44, "H5": 0.48, "H6": 0.43, "Cl1": 3.32, "Cl2": -0.76}, "mean_basin_volumes_Å3": {"Ni": 9.1, "C": 6.5, "O": 15.8, "N": 12.6, "H": 3.6, "Cl": 19.1}}, "structure": {"cell": {"a": 9.155, "c": 6.107}, "sites": [["Ni", "1a", 0, 0, 0.0034], ["C", "3d", 0.0658, 0.3927, 0.4091], ["C", "3d", 0.3123, 0.0238, 0.0853], ["O", "1b", "1/3", "2/3", 0.1273], ["O", "3d", 0.1845, 0.6677, 0.8106], ["N", "3d", 0.0435, 0.2055, 0.1766], ["N", "3d", 0.0993, 0.2709, 0.3846], ["N", "3d", 0.2246, 0.1303, 0.8039], ["N", "3d", 0.3455, 0.0875, 0.8803], ["N", "3d", 0.4206, 0.0134, 0.2267], ["N", "3d", 0.4815, 0.4087, 0.1865], ["H", "3d", 0.0281, 0.6377, 0.193], ["H", "3d", 0.0939, 0.4731, 0.5505], ["H", "3d", 0.2005, 0.0956, 0.6433], ["H", "3d", 0.2742, 0.258, 0.8126], ["H", "3d", 0.4679, 0.1688, 0.8374], ["H", "3d", 0.4968, 0.345, 0.3139], ["Cl", "1b", "1/3", "2/3", 0.8904], ["Cl", "1c", "2/3", "1/3", 0.5969]], "relaxed_in": "r²SCAN+rVV10", "starting_structure": "a measured one from the Crystallography Open Database"}, "ground_state": {"method": "r²SCAN+rVV10", "program": "our DFT code", "energy_above_hull_meV_per_atom": 424, "magnetic_order": "ferromagnetic", "kind_of_order_is_decided_in_this_method": false}, "notes_on_the_results": {"notes": ["The remaining notes are on the crystal's structure and ground state.", "The magnetic order is undecided, since the lowest states are too close to rank with confidence."]}, "run_times": {"this_property": ["Our DFT code, r²SCAN+rVV10 single point with Bader charges (49 atoms, 96 k-points, spin-polarised): 2.0 min on 16 vCPUs (Intel Xeon)."]}}